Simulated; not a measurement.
{"formula": "LiEu(SO4)2", "space_group": "P-4n2", "property": "piezoelectric response", "method": {"name": "r²SCAN, from the Berry phases and stresses of strained cells, the Born charges and the vibrations at Γ, at 0 K", "program": "dft", "known_error": "In our tests of r²SCAN on three crystals like wurtzite, d₃₃ was 2 to 20% from the measured one, and a soft crystal's coefficients, or those whose electrons' and atoms' parts largely cancel, can be much further off; none of those tests was on a magnet."}, "notes": ["The remaining notes are on the crystal's structure and ground state.", "r²SCAN puts Eu's filled 4f levels too high, which narrows the gap of a compound of divalent Eu or closes it, and its volume can be 5% too small. It also binds trivalent Eu too weakly, by about 0.6 eV for each Eu atom beyond its usual error, in our test against measurement.", "Beside the open 4f shell of trivalent Ce, Eu or Yb, the gap in r²SCAN usually opens at the 4f levels, and was 4 to 8 times too narrow in our tests on five oxides.", "r²SCAN can choose the wrong magnetic order, or give one to a crystal that really has none."], "caution": "The crystal's structure or ground state is in some doubt; see the notes after the results.", "structure": {"cell": {"a": 7.599, "c": 6.142}, "sites": [["Li", "2c", 0, 0.5, 0.25], ["Eu", "2d", 0, 0.5, 0.75], ["S", "4f", 0.2214, 0.2786, 0.25], ["O", "8i", 0.0949, 0.798, 0.678], ["O", "8i", 0.097, 0.3248, 0.0702]], "relaxed_in": "r²SCAN", "starting_structure": "a measured one from the Crystallography Open Database"}, "values": {"largest_longitudinal_e_C_per_m2": null, "largest_longitudinal_d_pC_per_N": null, "largest_shear_d_pC_per_N": null, "size_of_hydrostatic_d_pC_per_N": null, "largest_longitudinal_g_mV_m_per_N": null, "largest_thickness_coupling_k2_percent": null, "largest_shear_thickness_coupling_k2_percent": null, "largest_clamped_film_e31f_C_per_m2": null, "largest_harvesting_figure_GPa": null, "e_C_per_m2": null, "d_pC_per_N": null}, "ground_state": {"method": "r²SCAN", "program": "dft", "energy_above_hull_meV_per_atom": 128, "magnetic_order": "ferromagnetic", "kind_of_order_is_decided_in_this_method": false}, "notes_on_the_results": {"notes": ["No reliable coefficients were found. A vibration at Γ is imaginary, at 127i cm⁻¹, so in r²SCAN the crystal would distort, unless zero-point motion or heat holds it. The response to a strain is given only at a minimum. That vibration's kinetic energy is 74% Li and 22% O. Moving the atoms along the vibration at 127i cm⁻¹ would lower the space group to Pc or C2, or further, depending on how its components are combined.", "The remaining notes are on the crystal's structure and ground state.", "Its volume ends 9% larger than in the measured structure from which it began, which is beyond the usual error.", "The crystal's relaxation began in space group Pnn2 with 24 atoms in the primitive cell, and ended within 0.03 Å of the higher symmetry of space group P-4n2.", "Its Eu has a moment of about 6 μB, which marks it as trivalent, or nearly so. The real trivalent ion has no moment in its ground state, since its orbital moment, which is left out here, cancels its spin. r²SCAN also puts its one empty majority-spin 4f level at or just above the Fermi level, which closes any real gap or makes it far too narrow.", "The magnetic order is undecided, since the lowest states are too close to rank with confidence.", "The gap depends on the order: in r²SCAN and on the same k-points, another state, with opposed spins and no net moment, has a gap that is 0.06 eV wider."]}, "run_times": {"this_property": ["r²SCAN finite-difference Γ-point phonons with their ground state (24 atoms, 120 k-points, spin-polarised): 10 min on 16 vCPUs (AMD EPYC).", "r²SCAN single point with Berry-phase polarisation, 37 runs (24 atoms, 150 k-points, spin-polarised): 15 s to 2.0 min each on 16 vCPUs, summing to 38 min.", "HSE06 single point (24 atoms, 24 k-points, spin-polarised): 58 s on 16 vCPUs (Intel Xeon).", "HSE06 DFPT permittivity and Born charges with their ground state (24 atoms, 24 k-points, further k-points of its own for the field's response, spin-polarised): 8.2 min on 32 vCPUs (Intel Xeon).", "Together these used 18 vCPU-hours."]}}